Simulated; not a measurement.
{"material": "Hf0.5Zr0.5O2 with C on 3.12% of the cation sites, stress-free", "wanted": "its permittivity, stiffness and piezoelectric constants", "series": ["Hf0.5Zr0.5O2 with 1 X on cation sites, in a cell of 32 formula units, stress-free: the element X changes", "Fluorite oxides with 1 C on cation sites, in a cell of 32 formula units, stress-free: the host changes", "Hf0.5Zr0.5O2 with n C on cation sites, in a cell of 32 formula units, stress-free: the number n changes"], "method": "Plane-wave PAW DFT in our DFT code, at 0 K, in a neutral periodic cell of 32 formula units, Zr16Hf15CO64, with a smooth cutoff centred at 570 eV (510 in HSE06). Structures were searched with the learned potential PET-MAD, and relaxed on the forces of r²SCAN+rVV10. The cations are in one fixed quasi-random arrangement. The search for the tetragonal phase leans against forms in which Hf and Zr lose their eighth bond, so such a form can lie lower. The cell's edges are relaxed and its angles held, but for the monoclinic one. Values in r²SCAN, PBEsol, LDA and HSE06 are each relaxed again in that functional, on its own lattice. Gaps are between the last filled and the first empty level on four k-points that include Γ, after a search for lower electronic states. Optical permittivities and Born charges are by perturbation theory, on k-points that our DFT code refines. The ions' harmonic response, the stiffness and the Berry phases are by finite differences on the k-point (¼, ¼, ¼), and in HSE06 on those four points.", "definitions": "Permittivities are relative and at fixed strain, stiffnesses are at fixed field, and piezoelectric constants are the proper ones. All are those of one domain, with no part from moving walls, hopping defects or a change of phase. Axes 1, 2 and 3 are x, y and z, which lie along or near each cell's a, b and c. In the polar phase a is the long axis, and c points along the polarisation as counted from the fluorite structure. The tetragonal phase has a cell like the fluorite's, and its fourfold axis is that of its largest shift, which is usually a. d33f is along c, with the plane across it clamped. A mean is a third of the trace. The effective polar frequency is that at which one vibration with all the Born charges' strength would give the ions' part of the permittivity. The shifts are means along axis 3, for a field or a strain along it, and linearity is tested only there. Coordinations are Hoppe's effective ones.", "known_errors": ["Mean errors of r²SCAN+rVV10 against measurements at room temperature, with marks that were set beforehand: monoclinic and polar fluorites' static permittivity, 17% on 4 values (mark 25%); bulk yttria-stabilised zirconia's static permittivity, 21% on 4 values (mark 20%) and 44% on 1 change with doping, which misses; doped tetragonal and cubic films' static permittivity, 41% on 6 values (mark 25%), which misses; yttria-stabilised zirconia's optical permittivity, 9% on 1 value (mark 10%).", "For HfO2 and its alloys alone, the sizes were off by these amounts: static permittivity −31 to +145% (8 values).", "For ZrO2 and its alloys alone, the sizes were off by these amounts: static permittivity −11 to +27% (6 values); optical permittivity +9% (1 value).", "Laboratories differ by up to about half on these permittivities. Stiffnesses, piezoelectric constants, strained films and uncompensated vacancies weren't checked against measurements.", "Against denser k-meshes, in one or two doped cells, the semilocal permittivities, stiffnesses and e33 moved by 0.2% at most, and the shears' e by under 2%, but the one k-point splits tetragonal HfO2's two equal principal values by up to 6%.", "In 16 polar cells VASP, along our DFT code's patterns of shifts, differed on average by 2.9% in the ions' part of ε33, 3.7% in e33 and 0.6% in C33.", "In 3 doped hafnias, the standard deviation between two or three quasi-random arrangements was 0 to 2% in the monoclinic phase's mean static permittivity, 1 to 5% in the polar one's, 18 to 39% in the tetragonal one's and 7 to 43% in e33.", "In 5 doped zirconias, the standard deviation between two or three quasi-random arrangements was 0 to 1% in the monoclinic phase's mean static permittivity, 1 to 10% in the polar one's, 2 to 7% in the tetragonal one's and 3 to 32% in e33."], "doubts": ["Some of these results are doubtful; see the notes after them."], "phases": {"polar orthorhombic (Pca2₁)": {"mean_static_permittivity": {"r²SCAN+rVV10": 22.1, "r²SCAN": 22.9, "PBEsol": 23.4, "LDA": 22.0, "HSE06": 22.0}, "static_permittivity_11_22_33": {"r²SCAN+rVV10": [19.7, 23.0, 23.6], "r²SCAN": [20.3, 23.8, 24.5], "PBEsol": [21.0, 24.7, 24.5], "LDA": [19.8, 23.2, 23.0], "HSE06": [19.5, 22.8, 23.7]}, "mean_optical_permittivity": {"r²SCAN+rVV10": 4.82, "r²SCAN": 4.8, "PBEsol": 5.24, "LDA": 5.25, "HSE06": 4.48}, "e33_C_per_m2": {"r²SCAN+rVV10": -1.16, "r²SCAN": -1.04, "PBEsol": -1.09, "LDA": -1.26, "HSE06": -1.02}, "e31_C_per_m2": {"r²SCAN+rVV10": -1.42, "r²SCAN": -1.7, "PBEsol": -1.37, "LDA": -1.06, "HSE06": -1.76}, "e32_C_per_m2": {"r²SCAN+rVV10": -1.41, "r²SCAN": -1.44, "PBEsol": -1.36, "LDA": -1.29, "HSE06": -1.4}, "e15_C_per_m2": {"r²SCAN+rVV10": -0.23, "r²SCAN": -0.29, "PBEsol": -0.23, "LDA": -0.15, "HSE06": -0.31}, "e24_C_per_m2": {"r²SCAN+rVV10": 0.55, "r²SCAN": 0.54, "PBEsol": 0.59, "LDA": 0.61, "HSE06": 0.46}, "d33_pm_per_V": {"r²SCAN+rVV10": -1.5, "r²SCAN": -1.0, "PBEsol": -1.4, "LDA": -2.2, "HSE06": -0.9}, "d31_pm_per_V": {"r²SCAN+rVV10": -2.5, "r²SCAN": -3.8, "PBEsol": -2.5, "LDA": -1.1, "HSE06": -4.1}, "d32_pm_per_V": {"r²SCAN+rVV10": -2.3, "r²SCAN": -2.2, "PBEsol": -2.3, "LDA": -2.2, "HSE06": -2.0}, "d15_pm_per_V": {"r²SCAN+rVV10": -2.6, "r²SCAN": -3.6, "PBEsol": -2.8, "LDA": -1.7, "HSE06": -3.9}, "d24_pm_per_V": {"r²SCAN+rVV10": 6.5, "r²SCAN": 6.5, "PBEsol": 7.5, "LDA": 7.3, "HSE06": 5.4}, "d33f_pm_per_V": {"r²SCAN+rVV10": -3.05, "r²SCAN": -2.74, "PBEsol": -2.98, "LDA": -3.29, "HSE06": -2.62}, "C11_C22_C33_GPa": {"r²SCAN+rVV10": [372, 381, 383], "r²SCAN": [349, 378, 382], "PBEsol": [357, 365, 368], "LDA": [393, 384, 383], "HSE06": [344, 387, 391]}, "C23_C13_C12_GPa": {"r²SCAN+rVV10": [128, 114, 142], "r²SCAN": [126, 105, 131], "PBEsol": [125, 114, 138], "LDA": [134, 130, 157], "HSE06": [127, 101, 129]}, "C44_C55_C66_GPa": {"r²SCAN+rVV10": [85, 87, 121], "r²SCAN": [83, 81, 116], "PBEsol": [79, 81, 114], "LDA": [83, 90, 124], "HSE06": [85, 79, 116]}, "Hill_bulk_and_shear_moduli_GPa": {"r²SCAN+rVV10": [211, 107], "r²SCAN": [204, 104], "PBEsol": [205, 100], "LDA": [222, 107], "HSE06": [203, 105]}, "gap_eV": {"r²SCAN+rVV10": 4.18, "r²SCAN": 4.21, "PBEsol": 3.64, "LDA": 3.6, "HSE06": 5.39}, "lattice_constants_A": {"r²SCAN+rVV10": [5.25, 5.045, 5.067], "r²SCAN": [5.266, 5.057, 5.081], "PBEsol": [5.242, 5.041, 5.06], "LDA": [5.196, 5.002, 5.018], "HSE06": [5.257, 5.053, 5.075]}, "what_explains_them_in_r²SCAN+rVV10": {"volume_per_cation_site_A3": 33.55, "density_g_per_cm3": 8.001, "by_element": {"C": {"coordination": 3.0, "bond_A": 1.289, "bader_charge_e": 2.36, "mean_born_charge_e": 2.53, "shift_against_O_pm_per_MV_per_cm": -0.41, "shift_against_O_pm_per_percent_of_strain": -0.37}, "Hf": {"coordination": 6.7, "bond_A": 2.13, "bader_charge_e": 2.73, "mean_born_charge_e": 5.23, "shift_against_O_pm_per_MV_per_cm": 0.78, "shift_against_O_pm_per_percent_of_strain": -0.83}, "Zr": {"coordination": 6.7, "bond_A": 2.142, "bader_charge_e": 2.69, "mean_born_charge_e": 5.29, "shift_against_O_pm_per_MV_per_cm": 0.8, "shift_against_O_pm_per_percent_of_strain": -0.98}, "O": {"coordination": 3.3, "bond_A": 2.094, "bader_charge_e": -1.35, "mean_born_charge_e": -2.59}}, "largest_shear_stress_that_the_held_shape_leaves_GPa": 0.4, "anions'_mean_polar_shift_A": 0.275, "effective_polar_frequency_per_cm": 314, "ions'_part_of_the_permittivity_33": {"linear": 18.8, "between fields of ±1 MV/cm": 18.8}, "with_the_ions_clamped": {"e33_C_per_m2": 0.6, "C33_GPa": 447}, "ions'_part_of_e33_C_per_m2": {"linear": -1.77, "between strains of ±0.5%": -1.77}}}, "tetragonal (P4₂/nmc)": {"mean_static_permittivity": {"r²SCAN+rVV10": 34.3, "r²SCAN": 34.7, "PBEsol": 36.0, "LDA": 38.3, "HSE06": 31.1}, "static_permittivity's_principal_values": {"r²SCAN+rVV10": [20.2, 37.6, 45.0], "r²SCAN": [20.2, 36.8, 47.2], "PBEsol": [21.7, 38.7, 47.5], "LDA": [22.6, 40.6, 51.6], "HSE06": [19.7, 33.8, 39.7]}, "mean_optical_permittivity": {"r²SCAN+rVV10": 4.83, "r²SCAN": 4.79, "PBEsol": 5.25, "LDA": 5.31, "HSE06": 4.48}, "Hill_bulk_and_shear_moduli_GPa": {"r²SCAN+rVV10": [183, 50]}, "gap_eV": {"r²SCAN+rVV10": 4.62, "r²SCAN": 4.62, "PBEsol": 4.1, "LDA": 4.13, "HSE06": 5.83}, "lattice_constants_A": {"r²SCAN+rVV10": [5.203, 5.082, 5.074], "r²SCAN": [5.228, 5.096, 5.088], "PBEsol": [5.192, 5.078, 5.07], "LDA": [5.105, 5.031, 5.025], "HSE06": [5.219, 5.094, 5.082]}, "share_of_Hf_and_Zr_with_eight_bonds_of_those_that_vacancies_allow": {"r²SCAN+rVV10": 0.48, "r²SCAN": 0.42, "PBEsol": 0.45, "LDA": 0.84, "HSE06": 0.42}, "what_explains_them_in_r²SCAN+rVV10": {"volume_per_cation_site_A3": 33.54, "density_g_per_cm3": 8.004, "by_element": {"C": {"coordination": 3.0, "bond_A": 1.292, "bader_charge_e": 2.36, "mean_born_charge_e": 2.66, "shift_against_O_pm_per_MV_per_cm": -0.73}, "Hf": {"coordination": 6.5, "bond_A": 2.125, "bader_charge_e": 2.74, "mean_born_charge_e": 5.26, "shift_against_O_pm_per_MV_per_cm": 1.57}, "Zr": {"coordination": 6.3, "bond_A": 2.136, "bader_charge_e": 2.69, "mean_born_charge_e": 5.34, "shift_against_O_pm_per_MV_per_cm": 1.55}, "O": {"coordination": 3.2, "bond_A": 2.093, "bader_charge_e": -1.35, "mean_born_charge_e": -2.61}}, "largest_shear_stress_that_the_held_shape_leaves_GPa": 0.7, "anions'_mean_tetragonal_shift_along_a_b_c_A": [0.3, 0.04, 0.04], "effective_polar_frequency_per_cm": 242, "ions'_part_of_the_permittivity_33": {"linear": 35.4, "between fields of ±1 MV/cm": 36.1}}}, "monoclinic (P2₁/c)": {"mean_static_permittivity": {"r²SCAN+rVV10": 17.8, "r²SCAN": 18.2, "PBEsol": 18.7, "LDA": 17.7, "HSE06": 17.5}, "static_permittivity's_principal_values": {"r²SCAN+rVV10": [15.1, 18.6, 19.6], "r²SCAN": [15.5, 19.0, 20.0], "PBEsol": [15.9, 19.5, 20.7], "LDA": [15.1, 18.5, 19.6], "HSE06": [15.2, 18.2, 19.2]}, "mean_optical_permittivity": {"r²SCAN+rVV10": 4.65, "r²SCAN": 4.62, "PBEsol": 5.03, "LDA": 5.04, "HSE06": 4.32}, "Hill_bulk_and_shear_moduli_GPa": {"r²SCAN+rVV10": [196, 93]}, "gap_eV": {"r²SCAN+rVV10": 4.23, "r²SCAN": 4.25, "PBEsol": 3.69, "LDA": 3.65, "HSE06": 5.42}, "lattice_constants_A": {"r²SCAN+rVV10": [5.299, 5.131, 5.186], "r²SCAN": [5.323, 5.151, 5.187], "PBEsol": [5.298, 5.131, 5.176], "LDA": [5.248, 5.087, 5.141], "HSE06": [5.319, 5.153, 5.175]}, "what_explains_them_in_r²SCAN+rVV10": {"angles_deg": [90.0, 90.0, 99.3], "volume_per_cation_site_A3": 34.78, "density_g_per_cm3": 7.718, "by_element": {"C": {"coordination": 3.0, "bond_A": 1.284, "bader_charge_e": 2.39, "mean_born_charge_e": 2.65, "shift_against_O_pm_per_MV_per_cm": -0.07}, "Hf": {"coordination": 6.7, "bond_A": 2.126, "bader_charge_e": 2.72, "mean_born_charge_e": 5.13, "shift_against_O_pm_per_MV_per_cm": 0.51}, "Zr": {"coordination": 6.6, "bond_A": 2.138, "bader_charge_e": 2.68, "mean_born_charge_e": 5.25, "shift_against_O_pm_per_MV_per_cm": 0.55}, "O": {"coordination": 3.3, "bond_A": 2.091, "bader_charge_e": -1.35, "mean_born_charge_e": -2.56}}, "largest_shear_stress_that_the_held_shape_leaves_GPa": 0.3, "effective_polar_frequency_per_cm": 354, "ions'_part_of_the_permittivity_33": {"linear": 13.9, "between fields of ±1 MV/cm": 13.9}}}}, "changes": {"from": "Hf0.5Zr0.5O2, stress-free", "the polar phase's mean static permittivity": {"r²SCAN+rVV10": -0.8, "r²SCAN": -0.7, "PBEsol": -0.8, "LDA": -0.7, "HSE06": -0.7, "methods_agree_on_the_sign": "yes"}, "the polar phase's e33, in C/m²": {"r²SCAN+rVV10": 0.36, "r²SCAN": 0.33, "PBEsol": 0.35, "LDA": 0.35, "HSE06": 0.33, "methods_agree_on_the_sign": "yes"}, "the polar phase's d33 with its plane clamped, in pm/V": {"r²SCAN+rVV10": 0.83, "r²SCAN": 0.74, "PBEsol": 0.84, "LDA": 0.87, "HSE06": 0.7, "methods_agree_on_the_sign": "yes"}, "the tetragonal phase's mean static permittivity": {"r²SCAN+rVV10": -25.9, "r²SCAN": -42.6, "PBEsol": -27.4, "LDA": -7.9, "HSE06": -31.8, "methods_agree_on_the_sign": "yes"}, "the monoclinic phase's mean static permittivity": {"r²SCAN+rVV10": -0.7, "r²SCAN": -0.6, "PBEsol": -0.7, "LDA": -0.8, "HSE06": -0.6, "methods_agree_on_the_sign": "yes"}}, "r²SCAN+rVV10_structure_of_the_polar_phase": {"cell_A": [[10.499, 0.0, 0.0], [0.0, 10.091, 0.0], [0.0, 0.0, 10.133]], "fractional_positions": {"C": "0.9463 0.1036 0.9858", "Hf": "0.9862 0.9848 0.5034; 0.0185 0.7591 0.2450; 0.9877 0.4943 0.4967; 0.0220 0.2633 0.7420; 0.7344 0.7540 0.5033; 0.7376 0.2524 0.5008; 0.5171 0.7530 0.7522; 0.5170 0.7535 0.2503; 0.4827 0.4915 0.0023; 0.4855 0.4873 0.4983; 0.5181 0.2530 0.7473; 0.2657 0.9821 0.2511; 0.2335 0.7592 0.0005; 0.2327 0.7537 0.5018; 0.2410 0.2529 0.9908", "Zr": "0.0179 0.7623 0.7608; 0.9851 0.4861 0.9993; 0.0123 0.2548 0.2572; 0.7641 0.9808 0.7558; 0.7705 0.9762 0.2544; 0.7410 0.7572 0.0024; 0.7691 0.4910 0.7476; 0.7669 0.4899 0.2510; 0.7256 0.2679 0.9965; 0.4858 0.9863 0.0020; 0.4834 0.9852 0.5014; 0.5175 0.2529 0.2521; 0.2648 0.9831 0.7560; 0.2679 0.4907 0.7488; 0.2645 0.4868 0.2473; 0.2376 0.2511 0.4979", "O": "0.8629 0.8480 0.8703; 0.8848 0.8540 0.6273; 0.8691 0.8516 0.3837; 0.8710 0.8351 0.1380; 0.9359 0.5854 0.8211; 0.8191 0.5870 0.5663; 0.9357 0.5856 0.3169; 0.8143 0.5770 0.0644; 0.8683 0.3489 0.8700; 0.8896 0.3563 0.6203; 0.8675 0.3513 0.3749; 0.8816 0.3444 0.1236; 0.9428 0.0964 0.8582; 0.8260 0.0927 0.5863; 0.9331 0.0841 0.3232; 0.8392 0.0853 0.0481; 0.6167 0.8892 0.8768; 0.6348 0.8887 0.6281; 0.6195 0.8881 0.3767; 0.6342 0.8953 0.1256; 0.6834 0.6552 0.8163; 0.5677 0.6546 0.5699; 0.6848 0.6566 0.3224; 0.5675 0.6578 0.0716; 0.6155 0.3913 0.8749; 0.6377 0.3872 0.6243; 0.6182 0.3880 0.3765; 0.6295 0.3953 0.1258; 0.6848 0.1558 0.8218; 0.5706 0.1532 0.5699; 0.6884 0.1533 0.3204; 0.5759 0.1542 0.0722; 0.3735 0.8477 0.8778; 0.3830 0.8486 0.6271; 0.3678 0.8475 0.3757; 0.3884 0.8525 0.1264; 0.4361 0.5846 0.8204; 0.3196 0.5852 0.5686; 0.4360 0.5837 0.3176; 0.3168 0.5844 0.0694; 0.3687 0.3512 0.8733; 0.3884 0.3496 0.6222; 0.3667 0.3519 0.3726; 0.3860 0.3482 0.1210; 0.4345 0.0876 0.8214; 0.3176 0.0832 0.5667; 0.4348 0.0838 0.3192; 0.3114 0.0849 0.0684; 0.1293 0.8869 0.8743; 0.1323 0.8924 0.6254; 0.1178 0.8902 0.3788; 0.1460 0.8748 0.1366; 0.1841 0.6512 0.8243; 0.0693 0.6561 0.5747; 0.1834 0.6507 0.3270; 0.0694 0.6485 0.0739; 0.1179 0.3886 0.8726; 0.1365 0.3899 0.6228; 0.1158 0.3887 0.3744; 0.1342 0.3716 0.1218; 0.1866 0.1605 0.8119; 0.0683 0.1554 0.5706; 0.1814 0.1534 0.3143; 0.0441 0.1424 0.0487"}}, "notes_on_the_results": {"doubts": ["In r²SCAN+rVV10, r²SCAN, PBEsol and HSE06 the tetragonal cell has distorted with the cell's own period, and only 42 to 48% of the Hf and Zr that could have eight bonds keep them. That can halve its permittivity. The other methods are in a less distorted form."]}, "run_times": ["one phase's search with PET-MAD, and its r²SCAN+rVV10 relaxations in our DFT code, 6 runs (96 atoms): 171 to 1,061 s each on 8 vCPUs (AMD EPYC).", "r²SCAN+rVV10 relaxations and responses to fields and strains, for 3 phases, in our DFT code (96 atoms): 3,414 s on 16 vCPUs (AMD EPYC).", "the phases relaxed again in r²SCAN, in our DFT code, with steps from PET-MAD (96 atoms): 221 s on 8 vCPUs (AMD EPYC).", "r²SCAN relaxations and responses to fields and strains, for 3 phases, in our DFT code (96 atoms): 2,297 s on 16 vCPUs (AMD EPYC).", "the phases relaxed again in PBEsol, in our DFT code, with steps from PET-MAD (96 atoms): 102 s on 8 vCPUs (AMD EPYC).", "PBEsol relaxations and responses to fields and strains, for 3 phases, in our DFT code (96 atoms): 1,595 s on 16 vCPUs (AMD EPYC).", "the phases relaxed again in LDA, in our DFT code, with steps from PET-MAD (96 atoms): 164 s on 8 vCPUs (AMD EPYC).", "LDA relaxations and responses to fields and strains, for 3 phases, in our DFT code (96 atoms): 1,079 s on 16 vCPUs (AMD EPYC).", "HSE06 relaxations and responses to fields and strains, for 3 phases, in our DFT code (96 atoms): 436 s on one H200."]}